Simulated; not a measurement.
{"material": "amorphous SiO₂/largely crystalline HfO₂ with an oxide layer of 75% Sr and 25% Ba", "family": "dipole layers between amorphous silica and largely crystalline hafnia", "design": {"dopant": "Ba", "codopant": "Sr", "share": 75}, "added_cations_1e14_per_cm2": {"Ba": 1.81, "Sr": 5.44}, "method": "Learned potentials made this structure. NEP89 quenched the two films, and PET-MAD relaxed them, and then, with every mass set to 25 u, melted the middle of the stack at 5000 K, held it at 3200 K for 4.5 ps, cooled it to 1400 K in 9 ps and then to 100 K, and relaxed it. r²SCAN at 500 eV (PAW, Γ point, dipole correction) then relaxed it for up to 12 steps, towards 0.12 eV/Å. Atoms tagged 0 stayed where the potentials put them, and those tagged 2 moved as one body. The undoped stacks' and crystalline oxides' values were calculated beforehand in the DFT code, with the same PAW files. A threshold shift is the vacuum step of a blank, which is the same stack with a layer of HfO₂, less this stack's.", "check_against_measurements": "This method missed its check: for six elements, differences between mean shifts were 0.32 V off, where 0.25 was allowed and predicting no change gives 0.44. That supports a large change's direction, and not its size. The other quantities are unchecked. No measured shift was compared for Ba. Measured with Sr alone, in other stacks: the most negative of five caps of unknown dose (Kirsch et al., Applied Physics Letters, 2008), whose shifts were 0.25 to 0.6 V in size (Sivasubramani et al., VLSI Symposium 2007).", "limits": "There is no silicon channel, gate metal or fixed charge, and the layer was put at the interface by hand. The potentials have no explicit long-range electrostatics. PET-MAD's energies favour large dipoles more than r²SCAN's do, so it probably exaggerates differences between layers. The slab's free faces can set its gap. The melt's height is fixed by an assumed volume for each oxide, which the added thickness mostly repeats.", "note": "This is one small glass. Its step scatters from glass to glass by 0.6 to 1.2 V, depending on the layer, so only the mean of many is a prediction. A state's shares are as the DFT code divides it among the atoms, and another division would give other shares.", "zero_of_the_shifts": "The blank only adds HfO₂ to HfO₂, which should shift nothing, yet its vacuum step lies 0.26 ± 0.05 V from that of the stack with no layer, for an unknown cause. So the zero of these shifts is unsure by about that much, and those from the blank were mostly more negative than the measured ones.", "threshold_shift_of_all_cells_V": {"mean": -1.08, "standard_error": 0.088, "cells": 127, "mean_from_the_stack_with_no_layer": -0.823}, "r2SCAN": {"vacuum_step_hafnia_less_silica_eV": 0.743, "slab_gap_eV": 3.294, "highest_filled_state_shares": {"Si": 0.0, "O": 0.95, "Hf": 0.05, "Sr": 0.0, "Ba": 0.0}, "lowest_empty_state_shares": {"Si": 0.29, "O": 0.66, "Hf": 0.0, "Sr": 0.04, "Ba": 0.01}, "threshold_shift_V": -2.162, "largest_force_left_eV_per_angstrom": 0.11, "dopants": {"Ba": {"effective_coordination_number": 4.51, "oxygen_bond_angstrom": 2.654, "share_of_its_oxygens_on_Si": 0.4, "share_of_its_oxygens_on_Hf": 0.7}, "Sr": {"effective_coordination_number": 4.75, "oxygen_bond_angstrom": 2.484, "share_of_its_oxygens_on_Si": 0.59, "share_of_its_oxygens_on_Hf": 0.45}}, "Si_O_Si_bridges": 42, "oxygens_on_one_Si": 11, "O_O_bonds": 0}, "structure_from_the_learned_potentials": {"cell_angstrom": [10.5, 10.5, 29.0], "elements": "Si O O Si Si Si Si O O Si Si O Si O O O O O O Si O O Si O O O O Si O Si O Si O O O O O O Si O O O Si O Si O Si Si O Si O Si Si O O Si O O O O O O O Si O Si O O O O O O O O O Hf Hf Hf O O O Hf O Hf O Hf O Hf Hf Hf O O O Hf O O Hf Hf O O Hf Hf O O O Hf O O Hf O O Hf O O O O O Hf Hf O O Hf O O Hf O O Hf Hf O O O O O O O O O O O Hf O O O Sr O O O O O Sr O O Ba Sr Sr O Sr Sr Ba", "tags": "0001100000110101011101100110010111110111010011111000110111100100101010101212122222122221221121121121212111221112112121221122122221112112112111221111111111111111", "positions_angstrom": [[0.76, 0.581, 5.754], [4.452, 4.374, 7.92], [8.65, 3.185, 6.643], [1.13, 6.966, 15.838], [8.421, 4.412, 9.996], [4.683, 7.5, 6.453], [5.706, 1.906, 5.846], [0.191, 9.733, 6.46], [2.17, 0.05, 5.101], [8.631, 1.666, 6.054], [7.97, 7.206, 11.552], [6.61, 6.349, 8.695], [9.533, 9.768, 7.603], [8.607, 1.399, 16.04], [4.379, 6.017, 5.84], [2.999, 1.664, 13.423], [1.183, 1.844, 6.679], [1.342, 1.17, 9.653], [8.892, 3.359, 11.107], [9.818, 9.48, 12.056], [5.341, 3.475, 5.582], [5.617, 10.084, 9.218], [9.448, 3.124, 12.613], [3.704, 10.429, 7.356], [3.813, 7.754, 7.809], [5.292, 9.904, 11.913], [8.382, 5.896, 10.668], [9.352, 4.511, 7.247], [2.787, 3.875, 5.943], [2.012, 2.732, 12.725], [4.206, 8.718, 5.463], [8.332, 0.411, 13.201], [10.204, 9.754, 9.065], [9.489, 4.419, 13.542], [5.551, 1.526, 15.826], [8.6, 10.468, 11.6], [7.197, 1.58, 5.303], [9.468, 7.907, 11.844], [5.723, 4.969, 8.954], [7.233, 6.909, 12.918], [8.646, 0.603, 7.296], [6.957, 3.958, 9.354], [1.56, 3.396, 6.89], [2.054, 3.38, 8.436], [3.209, 7.939, 9.257], [0.381, 2.314, 12.64], [4.046, 6.428, 11.021], [2.45, 2.36, 9.649], [4.567, 7.969, 10.279], [7.62, 7.162, 7.602], [9.89, 1.242, 5.061], [4.726, 0.668, 8.386], [5.755, 9.202, 10.592], [2.451, 3.029, 11.12], [8.622, 8.436, 7.599], [1.042, 10.13, 9.871], [7.102, 8.28, 10.634], [3.892, 1.613, 9.414], [1.05, 5.449, 16.597], [9.582, 4.357, 8.843], [0.354, 4.46, 6.611], [3.914, 6.578, 12.552], [4.675, 0.869, 5.126], [4.265, 4.461, 6.295], [0.776, 9.733, 11.421], [3.661, 10.243, 5.731], [2.658, 6.636, 10.087], [8.454, 5.859, 7.018], [4.927, 5.267, 10.349], [5.608, 1.663, 7.463], [8.35, 2.039, 13.239], [6.298, 7.531, 6.715], [2.821, 1.158, 18.963], [6.548, 1.563, 23.937], [7.482, 4.951, 19.865], [5.11, 1.562, 22.411], [7.046, 1.428, 17.151], [10.366, 5.057, 22.407], [6.223, 10.311, 22.124], [8.993, 5.056, 23.875], [3.697, 6.817, 21.932], [10.36, 1.561, 22.408], [7.577, 6.595, 17.925], [5.108, 8.563, 22.417], [3.695, 10.315, 21.929], [7.696, 10.31, 23.509], [8.955, 3.302, 21.924], [3.883, 6.96, 19.793], [7.698, 6.809, 23.51], [7.699, 3.306, 23.507], [10.082, 6.834, 18.4], [2.712, 8.878, 19.499], [3.737, 8.567, 23.889], [0.706, 5.08, 18.605], [10.132, 1.598, 20.256], [8.949, 6.812, 21.925], [4.168, 10.304, 19.735], [8.806, 10.247, 19.68], [1.296, 8.562, 23.936], [10.045, 5.04, 20.279], [2.446, 6.812, 23.514], [8.585, 3.231, 19.69], [6.232, 3.31, 22.116], [10.043, 3.357, 18.194], [7.823, 10.035, 17.785], [3.829, 3.195, 19.708], [0.982, 3.309, 22.116], [6.554, 5.058, 23.937], [0.926, 1.728, 18.589], [5.057, 8.538, 20.354], [7.405, 3.335, 17.853], [2.448, 3.309, 23.51], [4.551, 3.712, 17.977], [6.805, 8.238, 15.917], [0.975, 6.811, 22.123], [2.064, 6.472, 19.128], [0.973, 10.312, 22.123], [8.588, 6.694, 19.777], [2.444, 10.313, 23.513], [8.989, 8.562, 23.88], [4.631, 5.065, 20.253], [6.495, 8.394, 17.833], [3.739, 1.562, 23.886], [3.704, 3.308, 21.928], [6.194, 4.998, 17.96], [6.224, 6.812, 22.126], [1.302, 5.059, 23.936], [10.36, 8.562, 22.409], [5.115, 5.059, 22.413], [1.911, 3.552, 19.255], [7.687, 1.428, 19.471], [10.154, 8.558, 20.338], [8.945, 10.312, 21.922], [4.983, 6.867, 18.146], [4.971, 1.61, 20.31], [6.549, 8.561, 23.939], [1.229, 8.316, 16.785], [5.093, 9.983, 18.001], [1.296, 1.565, 23.938], [7.66, 8.502, 19.725], [0.944, 8.365, 18.799], [0.026, 10.255, 18.406], [3.742, 5.06, 23.881], [8.989, 1.556, 23.882], [5.426, 1.511, 13.342], [2.437, 6.887, 14.905], [6.081, 5.1, 16.025], [10.278, 7.143, 14.956], [1.309, 1.804, 16.665], [7.063, 10.312, 13.886], [8.028, 6.16, 15.151], [2.039, 4.12, 13.526], [9.739, 10.045, 13.619], [3.3, 0.403, 16.217], [10.173, 3.138, 15.658], [9.408, 9.547, 16.032], [2.28, 9.21, 9.379], [1.096, 6.204, 12.939], [5.532, 8.268, 13.863], [3.626, 4.616, 15.566]]}, "structure_after_r2SCAN": {"cell_angstrom": [10.5, 10.5, 29.0], "elements": "Si O O Si Si Si Si O O Si Si O Si O O O O O O Si O O Si O O O O Si O Si O Si O O O O O O Si O O O Si O Si O Si Si O Si O Si Si O O Si O O O O O O O Si O Si O O O O O O O O O Hf Hf Hf O O O Hf O Hf O Hf O Hf Hf Hf O O O Hf O O Hf Hf O O Hf Hf O O O Hf O O Hf O O Hf O O O O O Hf Hf O O Hf O O Hf O O Hf Hf O O O O O O O O O O O Hf O O O Sr O O O O O Sr O O Ba Sr Sr O Sr Sr Ba", "tags": "0001100000110101011101100110010111110111010011111000110111100100101010101212122222122221221121121121212111221112112121221122122221112112112111221111111111111111", "positions_angstrom": [[0.76, 0.581, 5.754], [4.452, 4.374, 7.92], [8.65, 3.185, 6.643], [0.68, 6.878, 15.826], [8.395, 4.408, 9.991], [4.683, 7.5, 6.453], [5.706, 1.906, 5.846], [0.191, 9.733, 6.46], [2.17, 0.05, 5.101], [8.631, 1.666, 6.054], [7.89, 7.212, 11.542], [6.6, 6.352, 8.687], [9.533, 9.768, 7.603], [8.028, 1.23, 16.062], [4.379, 6.017, 5.84], [2.883, 1.734, 13.443], [1.183, 1.844, 6.679], [1.342, 1.149, 9.636], [8.812, 3.324, 11.086], [9.781, 9.474, 12.051], [5.341, 3.475, 5.582], [5.62, 10.062, 9.165], [9.418, 3.092, 12.577], [3.704, 10.429, 7.356], [3.813, 7.754, 7.809], [5.21, 9.97, 11.831], [8.349, 5.893, 10.669], [9.352, 4.511, 7.247], [2.787, 3.875, 5.943], [1.956, 2.783, 12.662], [4.206, 8.718, 5.463], [8.268, 0.384, 13.159], [10.194, 9.754, 9.061], [9.408, 4.381, 13.505], [5.087, 1.242, 15.827], [8.593, 10.482, 11.56], [7.197, 1.58, 5.303], [9.392, 7.91, 11.829], [5.708, 4.979, 8.963], [7.097, 6.928, 12.872], [8.646, 0.603, 7.296], [6.941, 3.961, 9.326], [1.56, 3.396, 6.89], [2.054, 3.38, 8.436], [3.197, 7.926, 9.257], [0.353, 2.322, 12.5], [4.0, 6.416, 11.033], [2.448, 2.341, 9.635], [4.538, 7.969, 10.277], [7.62, 7.162, 7.602], [9.89, 1.242, 5.061], [4.726, 0.668, 8.386], [5.721, 9.216, 10.564], [2.471, 3.022, 11.076], [8.622, 8.436, 7.599], [1.032, 10.115, 9.88], [7.07, 8.297, 10.592], [3.889, 1.606, 9.396], [0.617, 5.354, 16.556], [9.582, 4.357, 8.843], [0.354, 4.46, 6.611], [3.884, 6.604, 12.557], [4.675, 0.869, 5.126], [4.265, 4.461, 6.295], [0.748, 9.7, 11.42], [3.661, 10.243, 5.731], [2.646, 6.611, 10.052], [8.454, 5.859, 7.018], [4.916, 5.277, 10.356], [5.608, 1.663, 7.463], [8.372, 2.003, 13.283], [6.298, 7.531, 6.715], [2.326, 0.942, 18.834], [6.025, 1.375, 23.9], [7.001, 4.76, 19.807], [4.586, 1.374, 22.374], [6.506, 1.15, 17.228], [9.842, 4.869, 22.37], [5.699, 10.122, 22.087], [8.469, 4.868, 23.838], [3.173, 6.629, 21.894], [9.837, 1.373, 22.371], [7.099, 6.417, 17.876], [4.584, 8.375, 22.379], [3.171, 10.127, 21.891], [7.172, 10.122, 23.472], [8.431, 3.113, 21.886], [3.4, 6.774, 19.755], [7.175, 6.621, 23.472], [7.175, 3.118, 23.47], [9.596, 6.651, 18.339], [2.249, 8.68, 19.456], [3.213, 8.379, 23.852], [0.226, 4.901, 18.56], [9.638, 1.425, 20.206], [8.425, 6.623, 21.887], [3.672, 10.133, 19.7], [8.326, 10.03, 19.672], [0.773, 8.374, 23.899], [9.563, 4.858, 20.232], [1.922, 6.623, 23.476], [8.095, 3.016, 19.673], [5.708, 3.122, 22.078], [9.541, 3.187, 18.157], [7.404, 9.797, 17.769], [3.331, 3.042, 19.663], [0.458, 3.121, 22.079], [6.03, 4.87, 23.899], [0.424, 1.529, 18.536], [4.569, 8.356, 20.296], [6.879, 3.072, 17.886], [1.924, 3.121, 23.473], [4.057, 3.571, 17.929], [6.283, 8.11, 15.903], [0.451, 6.623, 22.086], [1.563, 6.277, 19.148], [0.449, 10.124, 22.085], [8.116, 6.501, 19.743], [1.92, 10.124, 23.476], [8.465, 8.373, 23.842], [4.141, 4.879, 20.218], [6.009, 8.208, 17.845], [3.215, 1.374, 23.848], [3.18, 3.12, 21.89], [5.754, 4.781, 17.932], [5.7, 6.624, 22.088], [0.778, 4.871, 23.899], [9.836, 8.374, 22.372], [4.591, 4.871, 22.375], [1.42, 3.348, 19.171], [7.187, 1.194, 19.488], [9.646, 8.336, 20.307], [8.421, 10.124, 21.885], [4.491, 6.662, 18.084], [4.439, 1.445, 20.263], [6.025, 8.372, 23.902], [0.828, 8.194, 16.804], [4.7, 9.888, 17.997], [0.772, 1.377, 23.9], [7.159, 8.292, 19.707], [0.473, 8.159, 18.8], [-0.442, 10.048, 18.426], [3.218, 4.872, 23.844], [8.465, 1.368, 23.844], [5.306, 1.557, 13.51], [1.964, 6.846, 14.852], [5.755, 4.836, 15.978], [9.824, 7.118, 14.972], [0.632, 1.477, 16.581], [6.983, 10.281, 13.793], [7.606, 6.152, 15.241], [1.961, 4.228, 13.33], [9.671, 10.023, 13.613], [2.796, 0.233, 16.159], [9.516, 2.968, 15.713], [9.086, 9.52, 16.058], [2.256, 9.191, 9.361], [0.678, 6.159, 12.943], [5.335, 8.346, 13.768], [3.241, 4.673, 15.53]]}, "run_times": ["melt and quench of 2 cells with the learned potential PET-MAD, 64 runs (160 atoms): 2,636 to 7,212 s each on 4 vCPUs (AMD EPYC, Intel Xeon).", "r²SCAN relaxation, 127 runs (160 atoms): 93 to 1,221 s each on 16 vCPUs (AMD EPYC, Intel Xeon).", "HSE06 single point, 4 runs (160 atoms): 686 to 1,504 s each on 16 vCPUs (AMD EPYC, Intel Xeon)."]}